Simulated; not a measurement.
{"formula": "Hg2CdTe2Se", "space_group": "Cmc2_1", "property": "electronic permittivity and Born charges", "method": {"name": "HSE06 perturbation theory, with the ions held, on the structure from r²SCAN+rVV10", "program": "dft", "known_error": "In our tests of HSE06 on 19 crystals without moments, the electronic permittivity was typically 2% from the measured one, and at worst 35% too low."}, "notes": ["HSE06, or a U, can also open a gap in a crystal that is really a metal, and an insulator's response then doesn't apply to it.", "The structure's stability wasn't tested in HSE06.", "The remaining notes are on the crystal's structure and ground state.", "The ground state's two gaps alone don't show whether spin–orbit coupling has inverted the bands."], "caution": "Some of these results are doubtful; see the notes after them.", "structure": {"cell": {"a": 13.534, "b": 7.8, "c": 7.412}, "sites": [["Hg", "8b", 0.162, 0.1741, 0], ["Cd", "4a", 0, 0.3512, 0.4734], ["Te", "8b", 0.1625, 0.1696, 0.6183], ["Se", "4a", 0, 0.3384, 0.1166]], "relaxed_in": "r²SCAN+rVV10", "starting_structure": "a calculated one from the Alexandria database"}, "values": {"electronic_permittivity": null, "refractive_index": null, "principal_refractive_indices": null, "birefringence": null, "reflectance_below_the_gap": null, "electronic_polarisability_Å3_per_formula_unit": null, "electronic_permittivity_tensor": null, "born_charges_e": null}, "ground_state": {"method": "r²SCAN+rVV10", "program": "dft", "energy_above_hull_meV_per_atom": 36, "magnetic_order": "none"}, "notes_on_the_results": {"notes": ["The numbers that follow are only as calculated, and are too unsure to count as results. The response to a field didn't converge with the k-points of our usual mesh, and no finer one was run.", "Electronic permittivity ε∞, with the ions held: 9.01 along a, 8.95 along b and 9.07 along c, with a mean of 9.01. Well below the gap and above the vibrations, the mean gives a refractive index of 3.001, and the birefringence is 0.020.", "Born charges in e, as means over directions: Hg +2.84, Cd +2.36, Te −2.54, Se −2.97.", "The crystal has no gap in r²SCAN+rVV10, and a separate run found one of 0.48 eV in HSE06. Band gap in HSE06, with spin–orbit coupling: 0.24 eV, against 0.48 eV without it.", "Where the gap without exact exchange is narrow or closed, as it is here, HSE06's electronic permittivity can be far off.", "The remaining notes are on the crystal's structure and ground state.", "The ground state's bands, in r²SCAN+rVV10, touch or overlap only slightly, and that functional can close a real gap."]}, "run_times": {"this_property": ["HSE06 single point (12 atoms, 3×3×3 k-mesh): 45 s on 16 vCPUs (AMD EPYC).", "HSE06 DFPT permittivity and Born charges with their ground state (12 atoms, 3×3×3 k-mesh): 26 min on 32 vCPUs (AMD EPYC).", "Together these used 14 vCPU-hours."]}}